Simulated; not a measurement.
{"formula": "LaY7O12", "space_group": "C2/c", "property": "Seebeck coefficient against doping and temperature", "of": {"carriers": "holes"}, "method": {"name": "Boltzmann equation at a constant relaxation time, on r²SCAN's bands with spin–orbit coupling", "program": "The DFT code and BoltzTraP2 26.3.1"}, "notes": ["BoltzTraP2 interpolated the bands from 92 k-points that symmetry leaves distinct, and misses further points near the edges by about 3 meV.", "Each mass is that of one parabolic band with as many holes and the same conductivity or Seebeck coefficient.", "The values without an axis are for grains of all orientations side by side. In so low a symmetry the axes are the conductivity's principal ones, which are found anew at each doping and temperature.", "While one sign of carrier conducts, the coefficient depends on how the relaxation time changes with energy, and not on its length. The second set of values has scattering in proportion to the density of states, which in doped crystals missed measurements by more, nearly always falling short, and sometimes had the wrong sign.", "Doping only moves the Fermi level in the static crystal's bands, which is crude at 10²¹ per cm³. Phonon drag and polarons are left out, and whether the crystal can be so doped or so heated isn't calculated.", "The remaining notes are on the crystal's structure and ground state.", "The gap in r²SCAN is typically 20 to 30% too narrow, by our tests."], "caution": "Some of these results are doubtful; see the notes after them.", "structure": {"cell": {"a": 15.083, "b": 10.706, "c": 10.697, "beta": 134.75}, "sites": [["La", "4a", 0, 0, 0], ["Y", "4b", 0, 0.5, 0], ["Y", "4e", 0, 0.2235, 0.25], ["Y", "4e", 0, 0.7151, 0.25], ["Y", "8f", 0.2194, 0.2513, 0.721], ["Y", "8f", 0.2463, 0.4982, 0.5269], ["O", "8f", 0.0967, 0.3718, 0.4577], ["O", "8f", 0.1067, 0.1333, 0.7555], ["O", "8f", 0.1278, 0.3584, 0.0296], ["O", "8f", 0.1333, 0.1453, 0.2381], ["O", "8f", 0.1407, 0.404, 0.7699], ["O", "8f", 0.1463, 0.107, 0.5146]], "relaxed_in": "r²SCAN", "starting_structure": "an ordered model of a disordered alloy, made by putting other elements into a structure from the Materials Project or the Crystallography Open Database and relaxing it with the learned potential PET-OMat"}, "values": {"net_doping_per_cm3": [1e+18, 1e+19, 1e+20, 1e+21], "seebeck_coefficient_microvolt_per_K": {"300 K": [752, 554, 356, 165], "600 K": [806, 608, 410, 210], "900 K": [838, 640, 441, 242]}, "seebeck_coefficient_with_scattering_by_density_of_states_microvolt_per_K": {"300 K": [702, 504, 310, 141], "600 K": [781, 582, 384, 188], "900 K": [814, 616, 417, 219]}, "seebeck_coefficient_by_axis_microvolt_per_K": {"best conducting": {"300 K": [734, 536, 338, 145], "600 K": [784, 586, 388, 188], "900 K": [817, 618, 420, 221]}, "second": {"300 K": [778, 580, 383, 191], "600 K": [830, 631, 433, 233], "900 K": [857, 659, 460, 261]}, "third": {"300 K": [780, 582, 384, 191], "600 K": [829, 631, 432, 232], "900 K": [855, 656, 458, 258]}}, "conductivity_over_relaxation_time_1e18_per_ohm_m_s": {"300 K": [0.005, 0.05, 0.49, 4.5], "600 K": [0.0037, 0.037, 0.37, 3.5], "900 K": [0.0028, 0.028, 0.28, 2.7]}, "conductivity_over_relaxation_time_by_axis_1e18_per_ohm_m_s": {"best conducting": {"300 K": [0.009, 0.09, 0.88, 7.6], "600 K": [0.0057, 0.057, 0.56, 5.1], "900 K": [0.0039, 0.039, 0.39, 3.6]}, "second": {"300 K": [0.003, 0.03, 0.3, 3.0], "600 K": [0.0027, 0.027, 0.27, 2.7], "900 K": [0.0023, 0.023, 0.23, 2.2]}, "third": {"300 K": [0.0029, 0.029, 0.29, 2.9], "600 K": [0.0027, 0.027, 0.27, 2.6], "900 K": [0.0023, 0.023, 0.22, 2.2]}}, "fermi_level_below_the_valence_band_top_eV": {"300 K": [-0.16, -0.1, -0.04, 0.03], "600 K": [-0.38, -0.27, -0.15, -0.02], "900 K": [-0.62, -0.44, -0.27, -0.08]}, "conductivity_mass_in_electron_masses": {"300 K": [5.7, 5.7, 5.7, 6.2], "600 K": [7.6, 7.6, 7.6, 8.1], "900 K": [10, 10, 10, 11]}, "seebeck_mass_in_electron_masses": {"300 K": [7.4, 7.4, 7.4, 7.0], "600 K": [5.6, 5.6, 5.6, 5.3], "900 K": [4.8, 4.8, 4.8, 4.6]}, "highest_power_factor_over_relaxation_time_1e10_W_per_m_K2_s": {"300 K": 12, "600 K": 15, "900 K": 16}, "doping_at_that_power_factor_per_cm3": {"300 K": 9e+20, "600 K": 1e+21, "900 K": 1e+21}, "seebeck_coefficient_at_that_power_factor_microvolt_per_K": {"300 K": 174, "600 K": 210, "900 K": 242}, "gap_of_these_bands_eV": 4.59}, "ground_state": {"method": "r²SCAN", "program": "dft", "energy_above_hull_meV_per_atom": 13, "magnetic_order": "none"}, "notes_on_the_results": {"notes": ["The holes are so heavy that they may hop rather than move in bands, which the calculation assumes.", "The bands have a gap of 4.59 eV, against a gap of 4.61 eV without spin–orbit coupling. r²SCAN puts empty f bands too low and filled ones too high, so these results would be unreliable if the narrow f bands of La lay near a band edge, which this calculation doesn't tell.", "Within 0.3 eV of their top, the valence bands have maxima at the zone-boundary point k = (1, 0, 0) (one valley), at the zone-boundary point k = (1, 0, 0) (one valley, 0.04 eV lower), at Γ (one valley, 0.06 eV lower), at the zone-boundary point k = (1, 0, 0) (one valley, 0.06 eV lower) and further off at other points. Here k is in the reciprocal axes of the conventional cell. Valleys with a barrier of under 15 meV between them count as one.", "The highest power factor is sought among the dopings of 10¹⁷ to 10²¹ per cm³ that give the coefficient the carriers' own sign, and leave the Fermi level within 0.5 eV of the gap. At 600 and 900 K it is still rising at one of those limits."], "on_the_method": {"known_error": "In our only tests with gaps over 1 eV in r²SCAN, on three oxides and TiCoSb, whose gaps reach 2.2 eV, it fell short of all 14 measured coefficients, typically by a third."}}, "run_times": {"this_property": ["r²SCAN+SOC single point with band energies, 3 runs (40 atoms, 24 k-points): from 31 s (bands at 6 k-points) to 3.1 min (bands at 98 k-points) on 16 vCPUs (AMD EPYC), summing to 4.6 min.", "BoltzTraP2, band interpolation and Boltzmann transport (40 atoms, 42 bands, 92 irreducible k-points): 6 s on 4 vCPUs (AMD EPYC).", "BoltzTraP2, band interpolation and search for valleys (40 atoms, 42 bands, 92 irreducible k-points): 2 s on 4 vCPUs (AMD EPYC).", "Together these used 74 vCPU-minutes."]}}